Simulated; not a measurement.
{"formula": "Ca3Ge(SO4)2(OH)6·3H2O", "space_group": "P6_3/mmc", "property": "relaxed structure and formation energy", "method": {"name": "r²SCAN", "program": "dft", "known_error": "On oxides and halides in our tests, it missed measured formation enthalpies by 0.07 eV per atom and volumes by 1% on average. Its competing phases and elements may have used any of our builds. Put on one zero, their energies agreed within 0.13 meV per atom in nine of ten, but about one magnetic run in fifty ended in another state."}, "notes": ["The hull is built from a list of measured and predicted phases of these elements, in the same method. Most of those were relaxed by a learned potential and then loosely by DFT, which in a few left the potential's cell as it was.", "The formation energy leaves out zero-point energy, which matters with so much hydrogen.", "A label such as H1 counts that element's sites, in the structure's order.", "Our list of phases has no other structure of this formula, so none was compared.", "The gap in r²SCAN is typically 20 to 30% too narrow, by our tests."], "values": {"formation_energy_eV_per_atom": -1.738, "energy_above_hull_meV_per_atom": 0, "cohesive_energy_eV_per_atom": 4.38, "band_gap_eV": 5.54, "gap_is_direct": true, "least_direct_gap_eV": 5.54, "density_g_per_cm3": 2.66, "volume_Å3_per_atom": 9.64, "magnetic_order": "none", "dimensions_of_bonding": 3, "is_polar": false, "nearest_neighbours_Å": {"H–O": 0.97, "S–O": 1.47, "Ge–O": 1.9, "Ca–O": 2.34}, "neighbours": {"Ca": "8 O (2 at 2.34, 4 at 2.48 and 2 at 2.62 Å) [CaO₈ square antiprism]", "Ge": "6 O at 1.90 Å [GeO₆ octahedron, angles 85 to 95°]", "H1 and H2": "1 O at 0.97 to 0.98 Å, facing 1 O at 1.84 to 1.86 Å (O–H···O 154 to 165°)", "S": "4 O (3 at 1.47 and 1 at 1.49 Å)", "O1": "1 S at 1.49 Å", "O2": "2 H at 0.98 Å (100° apart) and 2 Ca at 2.62 Å (Ca–O–Ca 124°)", "O3": "1 H at 0.97 Å, 1 Ge at 1.90 Å and 2 Ca at 2.48 Å", "O4": "1 S at 1.47 Å and 1 Ca at 2.34 Å"}, "shortest_distances_of_other_pairs_Å": {"Ca–Ge": 3.51, "Ca–Ca": 3.86}, "lowest_mixture_of_other_formulas": [{"formula": "H2O", "space_group": "Cmc2_1", "share_of_atoms": 0.429, "formation_energy_eV_per_atom": -1.045, "structure_is_from": "the Materials Project"}, {"formula": "CaSO4", "space_group": "Cmcm", "share_of_atoms": 0.343, "formation_energy_eV_per_atom": -2.392, "structure_is_from": "the Materials Project"}, {"formula": "CaGeO2(OH)2", "space_group": "Cc", "share_of_atoms": 0.229, "formation_energy_eV_per_atom": -1.98, "structure_is_by_analogy": true}], "energy_above_that_mixture_meV_per_atom": -18}, "measured": ["Measured at an unlisted temperature: a = 8.525 Å and c = 10.804 Å (Origlieri and Downs, Acta Crystallographica E, 2013; COD 2237276). The relaxed volume is 0.7% smaller. In the measured cell, the relaxed fractional coordinates put every atom but H within 0.02 Å of its measured place, and every H within 0.27 Å. A measured place of H is often rough, above all where it was found with X-rays, which hardly see H and put it too near the atom that it is bonded to.", "Measured on Ca3Ge(SO4)2(OH)6(H2O)3 (schaurteite, P-62c): density 2.65 g/cm³ (measured specific gravity).", "Measured on Ca3Ge(SO4)2(OH)6(H2O)3 (schaurteite): density 2.65 g/cm³.", "Measured on Ca3Ge(OH)6(SO4)2(H2O)3 (schaurteite): density 2.64 g/cm³ (calculated from X-ray cell).", "Measured: volume 9.71 Å³/atom (296 K, diffraction)."], "structure": {"cell": {"a": 8.486, "c": 10.824}, "sites": [["Ca", "6h", 0.1517, 0.3034, 0.25], ["Ge", "2a", 0, 0, 0], ["H", "12k", 0.156, 0.312, 0.5598], ["H", "12k", 0.4492, 0.8984, 0.6809], ["S", "4f", "1/3", "2/3", 0.0254], ["O", "4f", "1/3", "2/3", 0.6118], ["O", "6h", 0.508, 0.016, 0.25], ["O", "12k", 0.101, 0.202, 0.6099], ["O", "12k", 0.2382, 0.4764, 0.0685]], "relaxed_in": "r²SCAN", "before_relaxation": {"source": "a measured one from the Crystallography Open Database", "space_group": "P6_3/mmc", "cell": {"a": 8.525, "c": 10.804}, "sites": [["Ca", "6h", 0.1519, 0.3038, 0.25], ["Ge", "2a", 0, 0, 0], ["H", "12k", 0.142, 0.284, 0.575], ["H", "12k", 0.457, 0.914, 0.695], ["S", "4f", "1/3", "2/3", 0.026], ["O", "4f", "1/3", "2/3", 0.6106], ["O", "6h", 0.5077, 0.0154, 0.25], ["O", "12k", 0.1, 0.2, 0.6098], ["O", "12k", 0.2393, 0.4786, 0.0692]]}}, "notes_on_the_results": {"notes": ["DFT reaches this structure both by itself and after a learned potential has taken the relaxation's first steps. No distortion of lower symmetry was looked for, except any that an order of spins or orbitals brings, so the crystal may be unstable against one.", "Through its 8 O, Ca shares edges with 2 Ca and 2 Ge, and corners with 2 Ca and 2 S. Through its 6 O, Ge shares edges with 6 Ca. Through its 4 O, S shares corners with 3 Ca.", "The formation energy is relative to fcc Ca, diamond Ge, H₂ molecules, orthorhombic S₈ and O₂ molecules.", "The relaxed crystal is itself among the listed phases, one from the Materials Project, and the Materials Project or the COD lists a sample in its space group.", "No moments survive from a start with parallel spins.", "The band gap is direct, at Γ."]}, "run_times": {"relaxation_and_ground_state": ["The learned potential PET-MAD, first guess at the structure, which DFT may not use (70 atoms): 16 s on 4 vCPUs (AMD EPYC).", "r²SCAN single point, 3 runs (70 atoms): from 15 s (3×3×3 k-mesh, spin-polarised) to 16 s (100 k-points) on 16 vCPUs (AMD EPYC), summing to 47 s.", "r²SCAN relaxation, 2 runs (70 atoms): 19 s (3×3×3 k-mesh, 6 steps) and 21 s (18 k-points, 8 steps) on 16 vCPUs (AMD EPYC).", "r²SCAN single point with band energies, 2 runs (70 atoms, 3×3×3 k-mesh): 9 s (bands at 3 k-points) and 18 s (bands at 30 k-points) on 16 vCPUs (AMD EPYC).", "Together these used 31 vCPU-minutes."]}}